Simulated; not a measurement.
{"formula": "Ca3Ag2F8", "space_group": "P2/m", "property": "electronic permittivity and Born charges", "method": {"name": "HSE06 perturbation theory, with the ions held, on the structure from r²SCAN", "program": "dft", "known_error": "In our tests of HSE06 on 19 crystals without moments, the electronic permittivity was typically 2% from the measured one, and at worst 35% too low."}, "notes": ["The indices and the reflectance, at normal incidence, hold well below the gap and above the vibrations, and the polarisability is by Clausius and Mossotti's relation. A single permittivity is a mean over directions, and the single index and the reflectance follow from the mean electronic permittivity. The principal indices are listed lowest first, and the birefringence is their spread.", "Tensors have x along a and y in the plane of a and b, and a Born tensor is that of the atom at its site's listed position, with a row for each direction of the field. An element's sites are numbered in the structure's order.", "The structure's stability wasn't tested in HSE06.", "The remaining notes are on the crystal's structure and ground state.", "r²SCAN puts Cu's and Ag's filled d levels too high, so such a compound's gap is typically 1 to 2 eV too narrow, and can close."], "caution": "The crystal's structure or ground state is in some doubt; see the notes after the results.", "values": {"electronic_permittivity": 2.05, "refractive_index": 1.43, "principal_refractive_indices": [1.418, 1.433, 1.441], "birefringence": 0.024, "reflectance_below_the_gap": 0.031, "electronic_polarisability_Å3_per_formula_unit": 14.5, "electronic_permittivity_tensor": [[2.05, 0, 0], [0, 2.08, 0], [0, 0, 2.01]], "born_charges_e": [{"site": "Ag", "mean": 1.17, "tensor": [[1.59, 0, -0.08], [0, 1.11, 0], [-0.04, 0, 0.82]]}, {"site": "Ca1", "mean": 2.32, "tensor": [[1.61, 0, -0.06], [0, 2.52, 0], [-0.21, 0, 2.85]]}, {"site": "Ca2", "mean": 2.27, "tensor": [[2.26, 0, -0.14], [0, 2.35, 0], [-0.11, 0, 2.2]]}, {"site": "F1", "mean": -1.11, "tensor": [[-1.43, 0, 0.23], [0, -1.14, 0], [0.33, 0, -0.77]]}, {"site": "F2", "mean": -1.19, "tensor": [[-1.13, 0, -0.16], [0, -1.09, 0], [-0.21, 0, -1.34]]}, {"site": "F3", "mean": -1.15, "tensor": [[-0.81, 0, 0.11], [0, -1.27, 0], [0.14, 0, -1.38]]}, {"site": "F4", "mean": -1.16, "tensor": [[-1.28, 0, 0.06], [0, -1.23, 0], [-0.01, 0, -0.97]]}]}, "structure": {"cell": {"a": 6.743, "b": 3.617, "c": 11.989, "beta": 126.42}, "sites": [["Ag", "2m", 0.2427, 0, 0.6221], ["Ca", "1a", 0, 0, 0], ["Ca", "2n", 0.2108, 0.5, 0.3151], ["F", "2m", 0.0171, 0, 0.3229], ["F", "2m", 0.313, 0, 0.2316], ["F", "2n", 0.0833, 0.5, 0.9201], ["F", "2n", 0.3637, 0.5, 0.5464]], "relaxed_in": "r²SCAN", "starting_structure": "a calculated one from the Alexandria database"}, "ground_state": {"method": "r²SCAN", "program": "dft", "energy_above_hull_meV_per_atom": 106, "magnetic_order": "none"}, "notes_on_the_results": {"notes": ["The remaining notes are on the crystal's structure and ground state.", "The crystal's relaxation moved far from the starting structure."]}, "run_times": {"this_property": ["HSE06 single point (13 atoms, 24 k-points): 8 s on 16 vCPUs (AMD EPYC).", "HSE06 DFPT permittivity and Born charges with their ground state (13 atoms, 24 k-points, further k-points of its own for the field's response): 35 s on 16 vCPUs (AMD EPYC).", "Together these used 11 vCPU-minutes."]}}